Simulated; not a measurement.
{"formula": "C6H4N2O10Zn", "space_group": "C2/c", "property": "electric field gradients and quadrupole couplings", "method": {"name": "r²SCAN+rVV10", "program": "dft", "known_error": "In our tests on 74 crystals, 83 quadrupole couplings of various elements lay typically 10% from the measured ones, and within 25% four times in five, though small ones can be far off."}, "notes": ["The gradients are for atoms at rest. Vzz is the tensor's principal value of largest size. A coupling is the size of eQVzz/h, for the isotope's tabulated quadrupole moment Q (Stone, IAEA, INDC(NDS)-0833, 2021). A site's number counts its element's sites in the structure's order.", "Our tests had no ²H, and no ¹⁴N in a molecule. Where water or a CH₃, NH₃ or NH₄ group turns, a measured coupling is an average, and can be far smaller.", "The remaining notes are on the crystal's structure and ground state.", "The gap in r²SCAN+rVV10 is typically 20 to 30% too narrow, by our tests."], "caution": "Some of these results are doubtful; see the notes after them.", "structure": {"cell": {"a": 16.36, "b": 6.374, "c": 9.704, "beta": 119.11}, "sites": [["Zn", "4e", 0, 0.0176, 0.25], ["C", "8f", 0.1544, 0.2342, 0.9745], ["C", "8f", 0.1839, 0.1421, 0.8592], ["C", "8f", 0.2243, 0.3265, 0.1143], ["O", "8f", 0.0459, 0.241, 0.4222], ["O", "8f", 0.0709, 0.2099, 0.9368], ["O", "8f", 0.1236, 0.0361, 0.7486], ["O", "8f", 0.1268, 0.4623, 0.2004], ["O", "8f", 0.2365, 0.1487, 0.626], ["N", "8f", 0.2032, 0.3851, 0.2356], ["H", "8f", -0.0012, 0.2729, 0.0417], ["H", "8f", 0.1052, 0.2146, 0.5164]], "relaxed_in": "r²SCAN+rVV10", "starting_structure": "a calculated one from the Materials Cloud three-dimensional crystals database, as copied in the data set Massive Atomic Diversity"}, "values": {"sites": {"Zn": {"Vzz_1e21_V_per_m2": -1.21, "asymmetry": 0.23, "isotope": "67Zn", "quadrupole_coupling_size_MHz": 3.56, "highest_NQR_line_MHz": 1.06}, "C1": {"Vzz_1e21_V_per_m2": 3.8, "asymmetry": 0.31}, "C2": {"Vzz_1e21_V_per_m2": 3.99, "asymmetry": 0.36}, "C3": {"Vzz_1e21_V_per_m2": 3.26, "asymmetry": 0.26}, "O1": {"Vzz_1e21_V_per_m2": -14.3, "asymmetry": 0.67, "isotope": "17O", "quadrupole_coupling_size_MHz": 8.85, "highest_NQR_line_MHz": 2.47}, "O2": {"Vzz_1e21_V_per_m2": -13.3, "asymmetry": 0.32, "isotope": "17O", "quadrupole_coupling_size_MHz": 8.22, "highest_NQR_line_MHz": 2.42}, "O3": {"Vzz_1e21_V_per_m2": -13.1, "asymmetry": 0.41, "isotope": "17O", "quadrupole_coupling_size_MHz": 8.13, "highest_NQR_line_MHz": 2.37}, "O4": {"Vzz_1e21_V_per_m2": -22.6, "asymmetry": 0.63, "isotope": "17O", "quadrupole_coupling_size_MHz": 14.0, "highest_NQR_line_MHz": 3.93}, "O5": {"Vzz_1e21_V_per_m2": -21.2, "asymmetry": 0.81, "isotope": "17O", "quadrupole_coupling_size_MHz": 13.1, "highest_NQR_line_MHz": 3.58}, "N": {"Vzz_1e21_V_per_m2": -1.93, "asymmetry": 0.64, "Vzz_axis": "at 58° to its shortest bond (to O)", "isotope": "14N", "quadrupole_coupling_size_MHz": 0.955, "highest_NQR_line_MHz": 0.869}, "H1": {"Vzz_1e21_V_per_m2": 3.72, "asymmetry": 0.13, "isotope": "2H", "quadrupole_coupling_size_MHz": 0.257, "highest_NQR_line_MHz": 0.201}, "H2": {"Vzz_1e21_V_per_m2": 3.86, "asymmetry": 0.13, "isotope": "2H", "quadrupole_coupling_size_MHz": 0.267, "highest_NQR_line_MHz": 0.208}}}, "ground_state": {"method": "r²SCAN+rVV10", "program": "dft", "energy_above_hull_meV_per_atom": 449, "magnetic_order": "none"}, "notes_on_the_results": {"notes": ["By Löwdin's projections, N's p orbital along the axis of Vzz holds 1.12 electrons, and the two across it 1.06 each on average. These counts move charge from anions to cations, so they compare only between sites with like neighbours, and to about 0.03 electron. In our tests an imbalance of under 0.2 electron followed the gradient poorly.", "Where the asymmetry is near 1, Vzz's sign and axis say little."]}, "run_times": {"this_property": ["r²SCAN+rVV10 single point with electric field gradients (46 atoms, 100 k-points): 10 s on 16 vCPUs (AMD EPYC).", "r²SCAN+rVV10 single point (46 atoms, 100 k-points): 15 s on 16 vCPUs (AMD EPYC).", "Together these used 6.7 vCPU-minutes."]}}